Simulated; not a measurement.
{"formula": "Ni3Sb", "space_group": "Pmmn", "property": "Mössbauer parameters", "of": {"nucleus": "121Sb"}, "method": {"name": "r²SCAN", "program": "dft", "known_error": "In our tests its isomer shifts missed 16 measured ones by 0.5 mm/s on average, and its quadrupole couplings missed 83 measured ones of various elements, three of them Sb's, by 10% in the median."}, "notes": ["The parameters are for atoms at rest. Velocities are for the γ ray of 37.13 keV. The coupling is eQVzz, for the ground level's tabulated quadrupole moment Q of −543 mb (Stone, IAEA, INDC(NDS)-0833, 2021).", "The isomer shift is against InSb, from the density at the nucleus by a straight line that is fitted to the measured shifts of 16 sites. In our tests that line put InSb itself at +0.47 mm/s, and not at zero. How well it ranks similar crystals hasn't been tested.", "Spin–orbit coupling is left out, which can move the gradients at and beside Sb. In our tests it moved some heavy elements' by next to nothing, and Bi's in Bi₂Se₃ by over half.", "Where the asymmetry is near 1, the signs and Vzz's axis say little.", "The remaining notes are on the crystal's structure and ground state.", "A real form can lie above another if it is made at high pressure or temperature. DFT can also misrank two forms, as r²SCAN puts rutile above anatase, and hcp Co above bcc."], "caution": "The crystal's structure or ground state is in some doubt; see the notes after the results.", "structure": {"origin_choice": 2, "cell": {"a": 4.244, "b": 5.274, "c": 4.479}, "sites": [["Ni", "2a", 0.25, 0.25, 0.1844], ["Ni", "4e", 0.25, 0.0005, 0.6727], ["Sb", "2b", 0.25, 0.75, 0.1787]], "relaxed_in": "r²SCAN", "starting_structure": "a measured one from the Crystallography Open Database"}, "values": {"sites": {"Sb": {"isomer_shift_mm_per_s": 3.65, "quadrupole_coupling_mm_per_s": 0.54, "Vzz_1e21_V_per_m2": -1.23, "asymmetry": 0.81, "Vzz_axis": "along a"}}}, "ground_state": {"method": "r²SCAN", "program": "dft", "energy_above_hull_meV_per_atom": 27, "magnetic_order": "none"}, "notes_on_the_results": {"notes": ["By Löwdin's projections, Sb's valence shell holds 1.56 s and 3.72 p electrons, of which the p orbital along the axis of Vzz holds 1.25 electrons, and the two across it 1.23 each on average. These counts move charge from anions to cations, so they compare only between sites with like neighbours, and to about 0.03 electron. In our tests an imbalance of under 0.2 electron followed the gradient poorly. In a few test crystals an s electron was worth about −19 mm/s of shift, and a p electron +1.", "The remaining notes are on the crystal's structure and ground state.", "Another structure of this formula, one built by analogy with a form of Pt₃Sb, in space group I4/mmm, lies 7 meV per atom below the crystal."]}, "run_times": {"this_property": ["r²SCAN single point with electric field gradients, 2 runs (8 atoms): 17 s (1,872 k-points) and 27 s (3,718 k-points) on 16 vCPUs (AMD EPYC).", "r²SCAN single point (8 atoms, 882 k-points): 41 s on 4 vCPUs (AMD EPYC).", "Together these used 14 vCPU-minutes."]}}